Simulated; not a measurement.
{"formula": "GeAs3", "space_group": "R-3m", "property": "one free layer's structure and bands, and the energy to peel it off the crystal", "method": {"name": "r²SCAN+rVV10", "program": "dft", "known_error": "In our tests its exfoliation energies lay within the wide scatter of measurements for three crystals and 35% under the one measurement for a fourth, and of gapless layers only graphene has been compared, whose work function it put 0.3 eV too low."}, "notes": ["Energies are for each Å² that the layer has in the crystal.", "The layer's values leave out spin–orbit coupling.", "The layer was relaxed with about 14 Å of vacuum between its images, keeping its symmetry, and wasn't tested for distortions or unstable vibrations. Its cell is converged to about 0.3% by its stress, with any steps made between relaxations in fixed cells.", "The space group and the ground state are the bulk crystal's, as are the sizes of the errors in the later notes, though their warnings about the method hold for the layer too."], "caution": "Some of these results are doubtful; see the notes after them.", "values": {"exfoliation_energy_meV_per_Å2": 53.2, "exfoliation_energy_meV_per_atom": 321, "layer_band_gap_eV": 0.0, "layer_states_at_fermi_level_per_eV_per_atom": 0.58, "layer_work_function_eV": 4.84, "layer_magnetic_order": "none", "layer_thickness_between_outermost_nuclei_Å": 1.42, "layer_strain_when_freed_percent": -1.5, "layer_spacing_in_the_crystal_Å": 3.54, "shortest_contact_between_layers_Å": 3.08}, "structure": {"free_layer": {"layer_group_in_its_standard_setting": "p-3m1", "cell": {"a": 7.347, "b": 7.347, "gamma": 120.0}, "columns": ["element", "x", "y", "height_Å"], "atoms": [["Ge", 0.6667, 0.3333, -0.321], ["Ge", 0.3333, 0.6667, 0.321], ["As", 0.1583, 0.3165, -0.709], ["As", 0.1583, 0.8417, -0.709], ["As", 0.6835, 0.8417, -0.709], ["As", 0.3165, 0.1583, 0.709], ["As", 0.8417, 0.1583, 0.709], ["As", 0.8417, 0.6835, 0.709]], "relaxed_in": "r²SCAN+rVV10"}, "bulk_crystal": {"cell": {"a": 7.462, "c": 10.632}, "sites": [["Ge", "6c", 0, 0, 0.2323], ["As", "18h", 0.1642, 0.8358, 0.5576]], "relaxed_in": "r²SCAN+rVV10", "starting_structure": "a calculated one from the Alexandria database"}}, "ground_state": {"method": "r²SCAN+rVV10", "program": "dft", "energy_above_hull_meV_per_atom": 72, "magnetic_order": "none"}, "notes_on_the_results": {"notes": ["The shortest contact between the crystal's layers is Ge–As, which may be partly a chemical bond, unlike those in the van der Waals crystals of our tests."]}, "run_times": {"this_property": ["r²SCAN+rVV10 single point, 12 runs (8 atoms, 1,216 k-points): 7 to 41 s each on 16 vCPUs, summing to 3.5 min.", "r²SCAN+rVV10 single point, 2 runs (8 atoms, 64 k-points, cell with vacuum): 23 to 25 s each on 4 vCPUs (Intel Xeon).", "r²SCAN+rVV10 relaxation in a fixed cell, 3 runs (8 atoms, 64 k-points, cell with vacuum): from 5 s (4 steps) to 11 s (8 steps) on 16 vCPUs (AMD EPYC), summing to 23 s.", "r²SCAN+rVV10 single point with band energies (8 atoms, 64 k-points, bands at 76 k-points, cell with vacuum): 11 s on 16 vCPUs (AMD EPYC).", "Together these used 67 vCPU-minutes."]}}